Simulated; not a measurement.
{"formula": "KAgF3", "space_group": "Pnma", "property": "effective masses", "method": {"name": "r²SCAN without spin–orbit coupling or phonons, as the bare bands' conductivity masses, averaged over each edge's carriers at 300 K", "program": "The DFT code and BoltzTraP2 26.3.1", "known_error": "We have no test on magnets, whose masses depend strongly on the functional."}, "notes": ["A carrier's mass is the harmonic mean over directions.", "The distance to the next band is the least at one k-point, among the states within 0.1 eV of the edge.", "The moments are held in their order, which a real crystal may have lost at 300 K. Another order, even of nearly the same energy, can halve or double a heavy mass.", "Values are capped at 50 mₑ. A heavier mass is only rough, and the interpolation's noise can make it far too light.", "Coordinates of k are in the reciprocal axes of the conventional cell.", "The remaining notes are on the crystal's structure and ground state.", "r²SCAN can choose the wrong magnetic order, or give one to a crystal that really has none."], "caution": "Some of these results are doubtful; see the notes after them.", "structure": {"cell": {"a": 6.212, "b": 8.339, "c": 6.179}, "sites": [["K", "4c", 0.0402, 0.25, 0.4916], ["Ag", "4a", 0, 0, 0], ["F", "4c", 0.4783, 0.25, 0.5699], ["F", "8d", 0.2292, 0.5385, 0.6917]], "relaxed_in": "r²SCAN", "starting_structure": "a calculated one from the Materials Project"}, "values": {"electron_mass_mₑ": 1.0, "electron_masses_by_direction_mₑ": {"along b": 0.41, "along a": 3.5, "along c": 3.5}, "electron_density_of_states_mass_mₑ": 5.1, "effective_density_of_conduction_states_at_300_K_per_cm3": 2.9e+20, "conduction_bottom_at": "near k = (0.33, 0.5, 0)", "distance_to_the_next_conduction_band_of_its_spin_eV": 0.0, "hole_mass_mₑ": 1.4, "hole_masses_by_direction_mₑ": {"along a": 0.92, "along c": 0.93, "along b": "over 50"}, "hole_density_of_states_mass_mₑ": 2.4, "effective_density_of_valence_states_at_300_K_per_cm3": 9.5e+19, "valence_top_at": "Γ", "distance_to_the_next_valence_band_of_its_spin_eV": 0.56}, "ground_state": {"method": "r²SCAN", "program": "dft", "energy_above_hull_meV_per_atom": 0, "magnetic_order": "antiferromagnetic"}, "notes_on_the_results": {"notes": ["Holes, whose edge lies at Γ: 0.92 mₑ along a, 0.93 along c and 120 along b, with a harmonic mean of 1.38. Their density-of-states mass, with all bands and valleys, is 2.44 mₑ. At the edge's own wavevector, the next band of its spin lies 0.72 eV lower. Among the states within 0.1 eV of the edge, that vertical distance falls to about 0.56 eV.", "HSE06 puts the conduction bottom at zone-boundary point k = (0, 0.5, 0), so the electrons' masses may differ from these.", "The gap of these bands, 0.26 eV, is well under HSE06's, 2.02, so their edges may be other states than the real ones, or have other shapes.", "The remaining notes are on the crystal's structure and ground state.", "Against the structure on which the magnetic orders were first compared, the lowest one's relaxation strains the crystal by up to 2.6% and shifts atoms by up to 0.14 Å.", "Without a U, the gap in r²SCAN of a compound with moments on an open d shell can be several times too narrow."]}, "run_times": {"this_property": ["r²SCAN single point with band energies, 7 runs (20 atoms, 280 k-points, spin-polarised): from 27 s (bands at 1 k-point) to 64 s (bands at 320 k-points) on 16 vCPUs (AMD EPYC), summing to 5.5 min.", "BoltzTraP2, band interpolation and Boltzmann transport (20 atoms, 8 bands, 746 irreducible k-points): 27 s on 4 vCPUs (Intel Xeon).", "Together these used 89 vCPU-minutes."]}}